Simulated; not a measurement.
{"formula": "CsTl2Sb2Cl9", "space_group": "P-3m1", "property": "refractive index and optical absorption", "method": {"name": "r²SCAN+rVV10 by independent particles, moved to HSE06's gap, without excitons, local fields, phonons or spin–orbit coupling", "program": "dft", "known_error": "In our tests on 54 crystals with direct gaps over 1.2 eV, it missed the refractive index measured below the gap by 3% on average, while Abbe numbers were about a quarter too high, and absorption near the edge was often only half the measured."}, "notes": ["If p, d or f levels of Tl and Sb form a band edge, spin–orbit coupling mixes them, which can shrink the spread between polarisations.", "The onsets share the error of HSE06's gap. In our tests on ten halides of Tl or Pb, HSE06 without spin–orbit coupling missed the measured gap by 0.3 eV on average, either way.", "In our tests on five halides of Tl or Pb, HSE06's gap with the coupling was 0.4 to 1.0 eV narrower than the measured one.", "The remaining notes are on the crystal's structure and ground state.", "Without spin–orbit coupling, the gap in r²SCAN+rVV10 of a halide of Tl or Pb is typically about 10% too narrow.", "With spin–orbit coupling a gap in r²SCAN+rVV10 is usually too narrow, so it needn't be nearer the real one than the gap without."], "caution": "Some of these results are doubtful; see the notes after them.", "values": {"refractive_index_at_long_wavelengths": 2.13, "electronic_permittivity": 4.54, "refractive_index_at_589_nm": 2.28, "refractive_index_at_589_nm_by_polarisation": {"across c": 2.28, "along c": 2.29}, "birefringence_at_long_wavelengths": 0.024, "birefringence_at_589_nm": 0.011, "abbe_number": 7.8, "onset_of_direct_absorption_at_1_per_μm_eV": 2.89, "onset_above_band_gap_eV": 0.22, "onset_of_direct_absorption_at_10_per_μm_eV": 3.1, "direct_absorption_at_589_nm_per_μm": 0, "efficiency_of_an_ideal_solar_cell_0.5_μm_thick_by_direct_absorption_percent": 5.3}, "structure": {"cell": {"a": 7.362, "c": 9.059}, "sites": [["Cs", "1a", 0, 0, 0], ["Tl", "2d", "1/3", "2/3", 0.357], ["Sb", "2d", "1/3", "2/3", 0.8074], ["Cl", "3e", 0.5, 0, 0], ["Cl", "6i", 0.1701, 0.8299, 0.6518]], "relaxed_in": "r²SCAN+rVV10", "starting_structure": "a calculated one, made by putting other elements into a structure from the Materials Project or the Crystallography Open Database and relaxing it with the learned potential PET-OMat"}, "ground_state": {"method": "r²SCAN+rVV10", "program": "dft", "energy_above_hull_meV_per_atom": 24, "magnetic_order": "none"}, "notes_on_the_results": {"notes": ["Every transition is moved up by 0.45 eV, which makes the least direct gap 2.84 eV, as in HSE06. The band gap in HSE06 is 2.67 eV, and without phonons nothing is absorbed between the two.", "The transition across r²SCAN+rVV10's least direct gap, at Γ, is allowed: its Kane energy 2|p|²/m is 2.38 eV, as a mean over polarisations (0.00 across c and 7.2 along c).", "Some polarisation reaches 1 per μm at 2.84 eV, and at 3.03 eV all of them do, a spread of 0.18 eV. By axis, it is first reached at 3.03 eV across c and 2.84 eV along c.", "Up to 10 eV, the mean ε₂, smoothed by 0.1 eV, has peaks of 4.0 at 3.8 eV, 2.4 at 5.1 eV and 7.7 at 6.5 eV.", "Sunlight (AM1.5G) offers 4.3 mA/cm² above the band gap of 2.67 eV, of which a film 500 nm thick on a mirror, with no reflection at its front, absorbs 2.5 by direct transitions. With only the radiative loss of a perfect absorber with that gap, a film's efficiency would be 5.3%.", "Spin–orbit coupling, which is left out, narrows the least direct gap by 0.20 eV, and may move the onsets by as much. The Abbe number would be lower, with the edge so near to blue light."]}, "run_times": {"this_property": ["HSE06 single point with band energies (14 atoms, 18 k-points, bands at 3 k-points): 14 s on 16 vCPUs (Intel Xeon).", "r²SCAN+rVV10 single point with independent-particle optics (14 atoms, 36 k-points, 139 bands, k·p interpolation between the k-points): 49 s on 4 vCPUs (Intel Xeon).", "r²SCAN+rVV10 single point with independent-particle optics (14 atoms, 36 k-points, 1 k-point for the optics, 27 empty bands): 35 s on 4 vCPUs (Intel Xeon).", "Together these used 9.3 vCPU-minutes."]}}